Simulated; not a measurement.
{"formula": "Co2FeSnO6", "space_group": "R3", "property": "relaxed structure and formation energy", "method": {"name": "r²SCAN+U (U = 2.3 eV on Co and 2.5 eV on Fe)", "program": "dft", "known_error": "On oxides and halides with a U in our tests, it missed measured formation enthalpies by 0.03 eV per atom and volumes by 1% on average. Its competing phases and elements may have used any of our builds. Put on one zero, their energies agreed within 0.13 meV per atom in nine of ten, but about one magnetic run in fifty ended in another state."}, "notes": ["A learned potential took the relaxation's first steps, and DFT finished it. No distortion of lower symmetry was looked for, except any that an order of spins or orbitals brings, so the crystal may be unstable against one.", "The values with spin–orbit coupling rest on a further run, with no atom moved and the spins started along c. All the others leave it out.", "The hull is built from a list of measured and predicted phases of these elements, in the same method. Most of those were relaxed by a learned potential and then loosely by DFT, which in a few left the potential's cell as it was.", "The energies of the metals with a U, and of O₂, F₂ and Cl₂, each have a shift that is fitted to measured formation enthalpies.", "A label such as Co1 counts that element's sites, in the structure's order.", "The formation energy is relative to Co's fitted energy, Fe's fitted energy, grey Sn and O₂'s fitted energy.", "Our list of phases has no other structure of this formula, so none was compared.", "In our tests on oxides, the gap in r²SCAN with a U missed measured ones by 0.5 eV on average, and was about as often too wide as too narrow.", "r²SCAN+U can choose the wrong magnetic order, or give one to a crystal that really has none."], "caution": "Some of these results are doubtful; see the notes after them.", "structure": {"cell": {"a": 5.094, "c": 13.772}, "sites": [["Co", "3a", 0, 0, 0], ["Co", "3a", 0, 0, 0.4843], ["Fe", "3a", 0, 0, 0.6951], ["Sn", "3a", 0, 0, 0.2019], ["O", "9b", 0.0125, 0.3677, 0.2622], ["O", "9b", 0.0435, 0.6731, 0.7565]], "relaxed_in": "r²SCAN+U (U = 2.3 eV on Co and 2.5 eV on Fe)", "before_relaxation": {"source": "a calculated one from the Alexandria database", "space_group": "R3", "cell": {"a": 5.144, "c": 13.906}, "sites": [["Co", "3a", 0, 0, 0], ["Co", "3a", 0, 0, 0.484], ["Fe", "3a", 0, 0, 0.6934], ["Sn", "3a", 0, 0, 0.2016], ["O", "9b", 0.0132, 0.3701, 0.2624], ["O", "9b", 0.0434, 0.6721, 0.7558]]}}, "values": {"formation_energy_eV_per_atom": -1.525, "energy_above_hull_meV_per_atom": 84, "band_gap_eV": 2.18, "gap_is_direct": false, "least_direct_gap_eV": 2.35, "density_g_per_cm3": 6.25, "volume_Å3_per_atom": 10.32, "magnetic_order": "ferrimagnetic", "kind_of_order_is_decided_in_this_method": true, "net_moment_μB_per_formula_unit": 2.0, "formation_energy_with_spin_orbit_eV_per_atom": -1.522, "band_gap_with_spin_orbit_eV": 2.19, "dimensions_of_bonding": 3, "is_polar": true, "nearest_neighbours_Å": {"Co–O": 1.94, "Fe–O": 1.98, "Sn–O": 2.02}, "neighbours": {"Co1": "6 O (3 at 1.94 and 3 at 1.95 Å) [CoO₆ octahedron, angles 84 to 97°]", "Co2": "6 O (3 at 2.02 and 3 at 2.20 Å) [CoO₆ octahedron, angles 77 to 104°]", "Fe": "6 O (3 at 1.98 and 3 at 2.09 Å) [FeO₆ octahedron, angles 81 to 103°]", "Sn": "6 O (3 at 2.02 and 3 at 2.15 Å) [SnO₆ octahedron, angles 74 to 104°]", "O1": "2 Co at 1.95 and 2.20 Å, 1 Sn at 2.02 Å and 1 Fe at 2.09 Å", "O2": "2 Co at 1.94 and 2.02 Å, 1 Fe at 1.98 Å and 1 Sn at 2.15 Å"}, "shortest_distances_of_other_pairs_Å": {"Co–Sn": 2.78, "Co–Fe": 2.9, "Co–Co": 3.6, "Fe–Sn": 3.67}, "lowest_mixture_of_other_formulas": [{"formula": "Co3O4", "space_group": "Fd-3m", "share_of_atoms": 0.35, "formation_energy_eV_per_atom": -1.309, "structure_is_from": "the Materials Project"}, {"formula": "CoFe2O4", "space_group": "Imma", "share_of_atoms": 0.35, "formation_energy_eV_per_atom": -1.6, "structure_is_from": "the Materials Project"}, {"formula": "SnO2", "space_group": "P4_2/mnm", "share_of_atoms": 0.3, "formation_energy_eV_per_atom": -1.968, "structure_is_from": "the Materials Project"}], "energy_above_that_mixture_meV_per_atom": 84}, "notes_on_the_results": {"notes": ["Through its 6 O, Co1 shares a face with 1 Sn, edges with 3 Fe, and corners with 6 Co (Co–O–Co 131 to 138°) and 3 Sn. Through its 6 O, Co2 shares a face with 1 Fe, edges with 3 Sn, and corners with 6 Co (Co–O–Co 131 to 138°) and 3 Fe. Through its 6 O, Fe shares a face with 1 Co, edges with 3 Co, and corners with 3 Co and 6 Sn. Through its 6 O, Sn shares a face with 1 Co, edges with 3 Co, and corners with 3 Co and 6 Fe.", "Occupations of the d shells' natural orbitals, out of 1 for each spin, with U = 2.3 eV on Co and 2.5 eV on Fe: Co1, majority 0.99 × 3, 0.33 × 2 and minority 1.00, 0.99 × 2, 0.30 × 2; Co2, majority 1.00, 0.99 × 4 and minority 0.99 × 2, 0.13 × 2, 0.04; Fe, majority 1.00 × 3, 0.99 × 2 and minority 0.26 × 2, 0.09 × 2, 0.08.", "The electrons with a U may settle in several states, and this is the lowest that a search found in this cell.", "The band gap runs from the top of the valence bands at a point near k = (0.39, −0.02, 1.4) in the majority spin to the bottom of the conduction bands at the zone-boundary point k = (0, 0.5, 1) in the other. The least direct gap within one spin lies at a point near k = (0.28, 0.28, 0.2). Here k is in the reciprocal axes of the conventional cell."]}, "run_times": {"relaxation_and_ground_state": ["The learned potential PET-OMat, first guess at the structure, which DFT may not use (10 atoms): 10 s on 4 vCPUs (AMD EPYC).", "r²SCAN+U single point, 26 runs: from 8 s (10 atoms, 98 k-points, light settings) to 76 s (10 atoms, 245 k-points, spin-polarised, light settings) on 4 vCPUs (AMD EPYC), summing to 15 min.", "r²SCAN+U single point, 9 runs (spin-polarised): from 13 s (10 atoms, 432 k-points) to 2.1 min (40 atoms, 32 k-points, light settings) on 16 vCPUs (AMD EPYC), summing to 5.7 min.", "r²SCAN+U search for the lowest filling of the orbitals, 3 runs (10 atoms, spin-polarised, light settings): from 13 s (3×3×3 k-mesh) to 4.7 min (25 k-points) on 4 vCPUs (AMD EPYC), summing to 7.2 min.", "r²SCAN+U relaxation, 2 runs (10 atoms, 98 k-points, spin-polarised, 7 steps): 15 to 16 s each on 16 vCPUs.", "r²SCAN+U single point with band energies, 3 runs (10 atoms, 432 k-points, spin-polarised): from 13 s (bands at 75 k-points) to 15 s (bands at 93 k-points) on 16 vCPUs (AMD EPYC), summing to 41 s.", "r²SCAN+U single point with band energies (10 atoms, 4×4×4 k-mesh, bands at 18 k-points, spin-polarised): 15 s on 4 vCPUs (AMD EPYC).", "r²SCAN+U+SOC single point with band energies (10 atoms, 4×4×4 k-mesh, bands at 18 k-points): 30 s on 4 vCPUs (AMD EPYC).", "Together these used 3.4 vCPU-hours."]}}